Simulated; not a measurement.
{"property": "hyperfine couplings of a paramagnetic defect, as ESR and ENDOR would see them", "host": "α-quartz SiO₂", "formula": "SiO2", "defect": "vanadium (V, which isn't a vacancy) on a site of Si", "symbol": "V_Si", "charge": 0, "spin_S": "1/2", "method": "Every coupling is calculated by DFT, and not measured, in the plane-wave PAW program VASP 6.6.1 (a patched build), with the tensors as in Szász, Hornos, Marsman and Gali (Phys. Rev. B 88, 075202). Each is under its method's name: the screened hybrid HSE06; DD-PBE0, an unscreened hybrid with a share of 1/ε∞ = 0.417 of exact exchange (with ε∞ from r²SCAN in our DFT code); the meta-GGA r²SCAN; or the GGA PBEsol. With less exact exchange a trapped carrier tends to spread further. The cell has 144 sites, on r²SCAN's lattice from our DFT code, with the Γ point alone, a cutoff of 400 eV and the PAW files O, Si_GW and V_pv. The starting structure and the spin came from an earlier search over sites, shapes and spins, in r²SCAN and HSE06 in our DFT code. HSE06 relaxed it at that spin, aiming at forces under 0.05 eV/Å. Each method was then made self-consistent at that one structure and spin, from HSE06's orbitals. The contact term includes VASP's perturbative term for the core's polarisation at O and V, which VASP finds with a GGA's potential in every method. It leaves out the frozen core's polarisation at Si. The calculation is scalar-relativistic, with no spin–orbit coupling, and so has no g shift and no orbital term. It has no vibrations either. Nuclear spins, moments and abundances are from EasySpin's table, after Stone (IAEA INDC(NDS)-0658 and 0650). For V the quadrupole moment is from Stone's later table (INDC(NDS)-0833).", "lab_check": "For transition-metal guests' own nuclei, the method missed its check against 28 measured couplings: HSE06's median error in a coupling's size was 39%, with 8 within 30%. DD-PBE0's was 39%, r²SCAN's 51% and PBEsol's 48%. Even the 16 d³ and d⁵ ions of V to Fe, which have little orbital moment, were all too small in size in HSE06, by 30 to 57%. The 5 d⁷ and d⁸ ions of Co, Ni and Cu, whose orbital term is left out, were all too large, by 15 to 216%. For nuclei other than transition-metal guests' own, the method passed its check against 73 measured couplings of 45 centres: HSE06's median error in a coupling's size was 7%, with 65 within 30%. DD-PBE0's was 7%, r²SCAN's 10% and PBEsol's 19%. HSE06's median error in 16 measured quadrupole couplings' sizes was 8%, and 58 of 71 centres had the point group of their source's model. Signs weren't checked, and many of the measured values were read from abstracts or from others' tables. Another 8 measured centres have no finished calculation.", "known_error": "In tests in HSE06 on a few centres, the largest coupling of the atom with the most spin changed by up to 7% in a cell twice as large (5 centres, in SiC, AlN, Si₃N₄ and HfO₂), by up to 3% with a higher cutoff and finer grids (9 centres), and by under 1% when relaxed further (10). In the first two of those tests, weaker couplings changed by up to 11% and 6%. All of those were at the Γ point. For five more centres in smaller cells of InGaZnO₄, In₂O₃ and ZnO, three of them at a mean-value point, the higher cutoff and finer grids changed none by over 4%. In narrower gaps the spin reaches further, and the errors are larger: for Se⁺ in Si, in PBEsol, 512 sites on a mesh changed the nearest Si's coupling by about 20%, and a weaker one by over a factor of two. Each PAW file was tested on a few small radicals or free ions, against all-electron X2C in PySCF in the same functional, with the coupling's operator by our own code. Each isotope below has VASP's error in a for the worst test with s-like spin, and for the worst with pure p or d spin, whose a comes from polarisation alone, where there was such a test. Those errors are percentages of the all-electron HSE06 value, and a positive one lies on the side away from zero. With p or d spin, much of r²SCAN's and PBEsol's difference from HSE06 in a is this error in the core's treatment, so b and the atoms' spins compare the functionals more fairly. The field gradients weren't tested in that way. Quadrupole couplings of B, Zn, Ga, Ge and In may be somewhat off. Searching 47 defects again, with three times the random moves, found a state that was over 0.1 eV lower at 5 of their 154 stable charges (3%), all in oxides.", "definitions": "Couplings are for H = S·A·I, with the state's whole spin S, and include the sign of the isotope's magnetic moment. The isotropic part a is the contact term. The axial part b is half of the dipolar principal value of largest size, so an axial tensor has a + 2b along its axis and a − b across it. At g = 2, 28.0 MHz splits a line by 1 mT. Vzz is the electric field gradient's principal value of largest size, and η is |Vxx − Vyy|/|Vzz|. In the methods other than HSE06, b and Vzz are from the principal values whose axes lie nearest to HSE06's. An atom's spin is the net spin, in electrons, of all the space that is nearer to it than to any other atom, so a vacancy's is shared among its neighbours. The parts by angular momentum are those within its PAW sphere, which misses much of a diffuse orbital and can take in some of a neighbour's. Places are in Å from the defect's middle. They and the axes are in the Cartesian frame of the primitive cell below. A small v is a vacancy.", "notes": ["In DD-PBE0, HSE06, PBEsol and r²SCAN VASP's core term at a nucleus of V was far from what its d spin would give, or differed too much between the methods, so that contact term isn't given.", "Spin lies in the d shell of V. Except in high-spin d⁵ and octahedral d³, the missing orbital term can change its couplings by up to a factor of three, or even their sign."], "structure_in_HSE06": {"in_words": "One V lies on a 4-fold site of Si, with 4 O at 1.76 to 1.77 Å.", "atoms_as_element_x_y_z_spin": ["V 0.00 0.00 0.00 0.92", "O -0.66 -1.53 0.58 0.01", "O 1.65 -0.20 -0.58 0.01", "O -1.07 0.56 -1.29 0.02", "O 0.05 1.20 1.29 0.02"]}, "spin_on_all_atoms_by_element": {"HSE06": {"O": 0.07, "Si": 0.01, "V": 0.92}, "DD-PBE0": {"O": 0.06, "Si": 0.01, "V": 0.93}, "r²SCAN": {"O": 0.07, "Si": 0.01, "V": 0.92}, "PBEsol": {"O": 0.1, "Si": 0.02, "V": 0.88}}, "isotopes": {"⁵¹V": {"I": "7/2", "γ/2π_MHz/T": 11.213, "Q_barn": -0.052, "natural_abundance_percent": 99.75, "tests_on_radicals": {"with pure d spin": {"all_electron_a_in_HSE06_MHz": -278, "VASP's_error_percent": {"HSE06": 1, "PBEsol": 5}}}}, "²⁹Si": {"I": "1/2", "γ/2π_MHz/T": -8.465, "natural_abundance_percent": 4.6832, "tests_on_radicals": {"with s-like spin": {"all_electron_a_in_HSE06_MHz": -416, "VASP's_error_percent": {"HSE06": 1, "r²SCAN": -5, "PBEsol": 2}}, "with pure p spin": {"all_electron_a_in_HSE06_MHz": -145, "VASP's_error_percent": {"HSE06": 3, "r²SCAN": -15, "PBEsol": 8}}, "VASP's_error_in_b_in_HSE06_percent": -1}}, "¹⁷O": {"I": "5/2", "γ/2π_MHz/T": -5.774, "Q_barn": -0.0256, "natural_abundance_percent": 0.038, "tests_on_radicals": {"with s-like spin": {"all_electron_a_in_HSE06_MHz": -275, "VASP's_error_percent": {"HSE06": 3, "r²SCAN": 15, "PBEsol": 6}}, "with pure p spin": {"all_electron_a_in_HSE06_MHz": -58.8, "VASP's_error_percent": {"HSE06": 5, "r²SCAN": 69, "PBEsol": 19}}, "VASP's_error_in_b_in_HSE06_percent": 2}}}, "about_the_shells": "No symmetry was imposed on the runs. The approximate point group has those of the crystal's operations that keep the nearby atoms within 0.07 Å (0.2 Å in a flexible network, if its bonds match), and the main spins and their couplings within 15%, in HSE06 or on a mesh if one was run. Spins and tensors are averaged over it, since the supercell and its k-point often have less symmetry than the defect. Where they split like nuclei by more than that, the group found is too low. A shell is the nuclei of one element that lie about as far from the defect's middle and whose principal values match within about 5% of the largest, by symmetry or by chance. Its values are their mean, and its place, neighbours and axis are those of one of them. Only the defect's own atoms, those with the most spin and the most strongly coupled are given, and none that lies nearly as close to the defect's image in the next cell. The values are for one frozen structure, whose spin can be gathered on fewer atoms than ESR finds. A real centre that hops or tunnels between like distortions shows their average, and one on another of the host's sites may differ.", "approximate_point_group": "C2", "shells": [{"nucleus": "⁵¹V", "count": 1, "role": "the defect's own and the one with the most spin in HSE06", "place_Å": "0.00 0.00 0.00", "neighbours": "4 O at 1.76 to 1.77 Å", "spin_on_each_atom": {"HSE06": 0.921, "DD-PBE0": 0.934, "r²SCAN": 0.918, "PBEsol": 0.884}, "spin_in_its_sphere_in_HSE06": {"s": 0.006, "p": 0.004, "d": 0.918}, "axial_b_MHz": {"HSE06": -96.7, "DD-PBE0": -100, "r²SCAN": -93.1, "PBEsol": -86.0}, "quadrupole_coupling_eQVzz/h_MHz": {"HSE06": 8.81, "DD-PBE0": 9.49, "r²SCAN": 7.49, "PBEsol": 8.16}, "η_in_HSE06": 0.8}, {"nucleus": "²⁹Si", "count": 2, "place_Å": "-1.58 -2.01 1.82", "from_the_nearest_atom_with_the_most_spin_Å": 3.14, "neighbours": "4 O at 1.61 to 1.62 Å", "spin_on_each_atom": {"HSE06": 0.003, "DD-PBE0": 0.003, "r²SCAN": 0.004, "PBEsol": 0.004}, "spin_in_its_sphere_in_HSE06": {"s": 0.002, "p": 0.002}, "isotropic_a_MHz": {"HSE06": -14.4, "DD-PBE0": -12.2, "r²SCAN": -17.2, "PBEsol": -20.4}, "axial_b_MHz": {"HSE06": -1.3, "DD-PBE0": -1.23, "r²SCAN": -1.36, "PBEsol": -1.44}, "principal_values_in_HSE06_MHz": [-17.0, -13.3, -13.0], "axis_of_b_in_HSE06": "0.50 0.68 -0.54"}, {"nucleus": "¹⁷O", "count": 2, "place_Å": "-1.07 0.56 -1.29", "from_the_nearest_atom_with_the_most_spin_Å": 1.77, "neighbours": "1 Si at 1.61 Å and 1 V at 1.77 Å", "spin_on_each_atom": {"HSE06": 0.021, "DD-PBE0": 0.018, "r²SCAN": 0.021, "PBEsol": 0.028}, "spin_in_its_sphere_in_HSE06": {"s": -0.001, "p": 0.006}, "isotropic_a_MHz": {"HSE06": 4.74, "DD-PBE0": 4.62, "r²SCAN": 1.94, "PBEsol": 5.54}, "core's_part_of_a_in_HSE06_MHz": 1.64, "axial_b_MHz": {"HSE06": -6.24, "DD-PBE0": -6.18, "r²SCAN": -6.28, "PBEsol": -6.12}, "principal_values_in_HSE06_MHz": [13.7, 8.24, -7.75], "axis_of_b_in_HSE06": "-0.62 0.32 0.72", "quadrupole_coupling_eQVzz/h_MHz": {"HSE06": -3.62, "DD-PBE0": -3.75, "r²SCAN": -3.34, "PBEsol": -3.28}, "η_in_HSE06": 0.65}, {"nucleus": "¹⁷O", "count": 2, "place_Å": "-0.66 -1.53 0.58", "from_the_nearest_atom_with_the_most_spin_Å": 1.76, "neighbours": "1 Si at 1.62 Å and 1 V at 1.76 Å", "spin_on_each_atom": {"HSE06": 0.012, "DD-PBE0": 0.01, "r²SCAN": 0.012, "PBEsol": 0.018}, "spin_in_its_sphere_in_HSE06": {"p": -0.001}, "isotropic_a_MHz": {"HSE06": 2.53, "DD-PBE0": 3.18, "r²SCAN": 0.76, "PBEsol": 1.93}, "core's_part_of_a_in_HSE06_MHz": 0.26, "axial_b_MHz": {"HSE06": -5.63, "DD-PBE0": -5.56, "r²SCAN": -5.79, "PBEsol": -5.61}, "principal_values_in_HSE06_MHz": [11.0, -8.72, 5.36], "axis_of_b_in_HSE06": "-0.24 0.61 0.76", "quadrupole_coupling_eQVzz/h_MHz": {"HSE06": -3.36, "DD-PBE0": -3.5, "r²SCAN": -3.09, "PBEsol": -3.02}, "η_in_HSE06": 0.26}, {"nucleus": "²⁹Si", "count": 2, "place_Å": "-2.55 0.33 -1.86", "from_the_nearest_atom_with_the_most_spin_Å": 3.18, "neighbours": "4 O at 1.61 to 1.62 Å", "spin_on_each_atom": {"HSE06": 0.003, "DD-PBE0": 0.002, "r²SCAN": 0.004, "PBEsol": 0.005}, "spin_in_its_sphere_in_HSE06": {"p": 0.001, "d": 0.001}, "isotropic_a_MHz": {"HSE06": -2.33, "DD-PBE0": -1.52, "r²SCAN": -3.13, "PBEsol": -5.03}, "axial_b_MHz": {"HSE06": -0.76, "DD-PBE0": -0.7, "r²SCAN": -0.82, "PBEsol": -0.96}, "principal_values_in_HSE06_MHz": [-3.85, -1.84, -1.3], "axis_of_b_in_HSE06": "0.49 0.19 0.85"}, {"nucleus": "¹⁷O", "count": 2, "place_Å": "-3.52 -0.17 -0.67", "from_the_nearest_atom_with_the_most_spin_Å": 3.59, "neighbours": "2 Si at 1.61 Å", "spin_on_each_atom": {"HSE06": 0.001, "DD-PBE0": 0.001, "r²SCAN": 0.001, "PBEsol": 0.001}, "isotropic_a_MHz": {"HSE06": -0.95, "DD-PBE0": -0.76, "r²SCAN": -1.11, "PBEsol": -1.69}, "core's_part_of_a_in_HSE06_MHz": 0.07, "axial_b_MHz": {"HSE06": -0.29, "DD-PBE0": -0.28, "r²SCAN": -0.29, "PBEsol": -0.33}, "principal_values_in_HSE06_MHz": [-1.54, -0.7, -0.62], "axis_of_b_in_HSE06": "0.94 0.33 0.10", "quadrupole_coupling_eQVzz/h_MHz": {"HSE06": -5.39, "DD-PBE0": -5.47, "r²SCAN": -5.15, "PBEsol": -5.12}, "η_in_HSE06": 0.22}, {"nucleus": "¹⁷O", "count": 2, "place_Å": "-2.46 -0.81 2.43", "from_the_nearest_atom_with_the_most_spin_Å": 3.55, "neighbours": "2 Si at 1.61 to 1.62 Å", "spin_on_each_atom": {"HSE06": 0.0, "DD-PBE0": 0.0, "r²SCAN": 0.0, "PBEsol": 0.001}, "isotropic_a_MHz": {"HSE06": -0.84, "DD-PBE0": -0.65, "r²SCAN": -1.08, "PBEsol": -1.3}, "core's_part_of_a_in_HSE06_MHz": 0.03, "axial_b_MHz": {"HSE06": -0.29, "DD-PBE0": -0.28, "r²SCAN": -0.27, "PBEsol": -0.3}, "principal_values_in_HSE06_MHz": [-1.42, -0.6, -0.52], "axis_of_b_in_HSE06": "0.74 0.09 -0.67", "quadrupole_coupling_eQVzz/h_MHz": {"HSE06": -5.47, "DD-PBE0": -5.56, "r²SCAN": -5.22, "PBEsol": -5.2}, "η_in_HSE06": 0.17}, {"nucleus": "¹⁷O", "count": 2, "place_Å": "2.53 -0.75 -2.99", "from_the_nearest_atom_with_the_most_spin_Å": 3.99, "neighbours": "2 Si at 1.61 Å", "spin_on_each_atom": {"HSE06": 0.0, "DD-PBE0": 0.0, "r²SCAN": -0.001, "PBEsol": 0.0}, "isotropic_a_MHz": {"HSE06": -0.31, "DD-PBE0": -0.23, "r²SCAN": -0.2, "PBEsol": -0.63}, "core's_part_of_a_in_HSE06_MHz": -0.07, "axial_b_MHz": {"HSE06": -0.17, "DD-PBE0": -0.17, "r²SCAN": -0.17, "PBEsol": -0.19}, "principal_values_in_HSE06_MHz": [-0.66, -0.21, -0.07], "axis_of_b_in_HSE06": "0.69 -0.44 -0.58", "quadrupole_coupling_eQVzz/h_MHz": {"HSE06": -5.26, "DD-PBE0": -5.35, "r²SCAN": -5.0, "PBEsol": -4.99}, "η_in_HSE06": 0.25}], "agreement_between_methods": {"about": "Each is against HSE06. The overlap is 1 − Σ|s − s′|/Σ(|s| + |s′|) over all atoms, and is 1 where their spins are the same. The counts and the mean are over the shells above that have a principal value of 5 MHz or more in HSE06, and the mean is of the changes' sizes, in the principal value whose axis lies nearest to that of HSE06's largest.", "DD-PBE0": {"overlap_of_the_atoms'_spins": 0.99, "shells_with_the_same_sign_of_a": "3 of 3", "same_strongest_shell": true, "mean_change_in_the_largest_principal_value_percent": 6}, "r²SCAN": {"overlap_of_the_atoms'_spins": 1.0, "shells_with_the_same_sign_of_a": "3 of 3", "same_strongest_shell": true, "mean_change_in_the_largest_principal_value_percent": 13}, "PBEsol": {"overlap_of_the_atoms'_spins": 0.96, "shells_with_the_same_sign_of_a": "3 of 3", "same_strongest_shell": true, "mean_change_in_the_largest_principal_value_percent": 15}}, "host_crystal": {"space_group": "P3_221", "primitive_cell_Å": ["4.9192 0.0000 0.0000", "-2.4596 4.2602 0.0000", "0.0000 0.0000 5.4160"], "supercell_matrix": [[-2, 1, 0], [-2, -3, 0], [2, 1, 2]], "nearest_image_Å": 13}, "run_times": ["a rough start in PBEsol or PBEsol+U, an HSE06 relaxation, and the couplings in HSE06 and then in the three other methods, in VASP (144 atoms): 5,557 s on 16 vCPUs (AMD EPYC)."]}